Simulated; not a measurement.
{"formula": "TlCuFeF6", "space_group": "C2", "property": "electric field gradients and quadrupole couplings", "method": {"name": "r²SCAN+U (U = 3 eV on Cu and 2.5 eV on Fe)", "program": "dft", "known_error": "In our tests on 74 crystals, none a known magnet or with a U, 83 quadrupole couplings lay typically 10% from the measured ones, but small ones can be far off, and in four salts with nearly degenerate d orbitals Fe's Mössbauer splittings were mostly 1.6 to 3 times too large."}, "notes": ["The gradients are for atoms at rest. Vzz is the tensor's principal value of largest size. A coupling is the size of eQVzz/h, for the isotope's tabulated quadrupole moment Q (Stone, IAEA, INDC(NDS)-0833, 2021). A site's number counts its element's sites in the structure's order.", "Spin–orbit coupling is left out, which can move the gradients at and beside Tl. In our tests it moved some heavy elements' by next to nothing, and Bi's in Bi₂Se₃ by over half.", "We haven't compared a gradient at Tl with measurement, so the known error doesn't cover it.", "The gradients are those of the magnetic state, whose order, uneven filling of the orbitals or slight distortion can give a site a gradient or an asymmetry that the structure's symmetry forbids. Where it makes a site's atoms differ, the largest is given. An NQR line leaves out the hyperfine field of that order, which would split it.", "The remaining notes are on the crystal's structure and ground state.", "In our tests on five chlorides and bromides, the gap in r²SCAN with a U was up to 1.5 eV too narrow. We have tested no fluoride, whose gap may be several eV too narrow.", "r²SCAN+U can choose the wrong magnetic order, or give one to a crystal that really has none.", "Where Cu is beyond divalent, the gap and the moments can be false: r²SCAN with a U gave both to LaCuO₃, whose films are paramagnetic metals (Wang et al., arXiv:2504.07369, 2025)."], "caution": "Some of these results are doubtful; see the notes after them.", "structure": {"cell": {"a": 5.477, "b": 9.012, "c": 5.996, "beta": 91.83}, "sites": [["Tl", "2a", 0, 0, 0], ["Cu", "2b", 0, 0.3275, 0.5], ["Fe", "2b", 0, 0.6648, 0.5], ["F", "4c", 0.1179, 0.4919, 0.6789], ["F", "4c", 0.1616, 0.7965, 0.7021], ["F", "4c", 0.1935, 0.1808, 0.6622]], "relaxed_in": "r²SCAN+U (U = 3 eV on Cu and 2.5 eV on Fe)", "starting_structure": "a calculated one from the Alexandria database"}, "values": {"sites": {"Tl": {"Vzz_1e21_V_per_m2": -6.27, "asymmetry": 0.36}, "Cu": {"Vzz_1e21_V_per_m2": -25.4, "asymmetry": 0.07, "Vzz_axis": "at 85° to its shortest bond (to F)", "isotope": "63Cu", "quadrupole_coupling_size_MHz": 135, "highest_NQR_line_MHz": 67.7}, "Fe": {"Vzz_1e21_V_per_m2": 2.63, "asymmetry": 0.78}, "F1": {"Vzz_1e21_V_per_m2": -6.85, "asymmetry": 0.85}, "F2": {"Vzz_1e21_V_per_m2": 5.93, "asymmetry": 0.56}, "F3": {"Vzz_1e21_V_per_m2": -7.58, "asymmetry": 0.89}}}, "ground_state": {"method": "r²SCAN+U", "program": "dft", "energy_above_hull_meV_per_atom": 35, "magnetic_order": "antiferromagnetic", "kind_of_order_is_decided_in_this_method": false}, "notes_on_the_results": {"notes": ["By Löwdin's projections, Cu's d orbitals hold 9.15 electrons, and dxy + dx²−y² − (dxz + dyz)/2 − dz² is −0.79, with z along the axis of Vzz. These counts move charge from anions to cations, so they compare only between sites with like neighbours, and to about 0.03 electron. A positive imbalance makes Vzz more positive, but uneven p orbitals, which aren't counted, often outweigh it.", "Where the asymmetry is near 1, Vzz's sign and axis say little.", "The remaining notes are on the crystal's structure and ground state.", "The magnetic order is undecided, since the lowest states are too close to rank with confidence.", "The gap depends on the order: in r²SCAN+U and on the same k-points, another state, with a net moment of 4.0 μB per formula unit, has a gap that is 0.07 eV narrower.", "The electrons with a U may settle in several states, and this is the lowest that a search found in this cell."]}, "run_times": {"this_property": ["r²SCAN+U single point with electric field gradients (18 atoms, 147 k-points, spin-polarised): 40 s on 16 vCPUs (Intel Xeon).", "r²SCAN+U single point (18 atoms, 147 k-points, spin-polarised): 55 s on 16 vCPUs (Intel Xeon).", "Together these used 25 vCPU-minutes."]}}